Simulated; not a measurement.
{"material": "amorphous Si₅₉Ca₄₁ oxynitride with 37% N", "family": "silicate glasses and oxynitrides", "design": {"base": "Si", "second": "Ca", "second_percent": 41, "third": null, "third_percent": 0, "fourth": null, "fourth_percent": 0, "nitrogen": 37}, "nominal_atomic_percent": {"Ca": 17.51, "N": 21.2, "O": 36.1, "Si": 25.19}, "method": "One cell of this glass, which learned potentials quenched from the melt and DFT then relaxed. One cell's values scatter about the glass's. Springs kept the hot anions from pairing. So fast a quench leaves more disorder than a real glass has, and the composition may really crystallise or unmix. VASP then calculated the cells in r²SCAN+rVV10 at one k-point, without spin. A cell counts as relaxed if no force is over 0.15 eV/Å. A learned potential proposes how the ions follow a strain or a field, and directions in which it slides are pinned. That can leave one cell's modulus a fifth too high. The moduli are Voigt's averages, an upper bound. Neighbours are counted within 1.32 times the cation's usual distance to its three nearest anions, and their means are over the cations. The mean bond length averages each kind of bond's median. The formation energy is from the elements' crystals and molecules, whose runs had their own cutoff and k-meshes, with no correction. The electrons' responses are plain r²SCAN's. The spectrum is of independent electrons on a finer mesh, with the empty bands raised by HSE06's shift. Tauc's line is fitted where α is 30,000 to 200,000 per cm, and no gap is given where it ends well below the cells' lowest transitions. The index is at 633 nm, from ε∞ in a finite field, with that spectrum's dispersion.", "check_against_measurements": {"summary": "Against measurements on dense films and bulk glasses of oxides and oxynitrides, this method's mean error, and its root-mean-square error in a change, were: density 1% low and 5% (45 cases); Young's modulus 18% low and 21% (29 cases); index 1% high and 3% (34 cases); dielectric constant κ 3% low and 37% (76 cases); Tauc gap 13% low and 23% (31 cases, and 1 with no value). Over amorphous materials of all sorts, they were 1% high and 2% for 50 bond lengths, and 1% high and 13% for 53 coordination numbers. No formation energy or thermal conductivity was compared.", "properties": {"density": {"bar": "met", "least_change_taken_as_resolved": "12%"}, "Young's modulus": {"bar": "missed, with an error in a change of 21% (23% among films), against a bar of 11% and 64% for predicting no change", "least_change_taken_as_resolved": "26%"}, "refractive index": {"bar": "missed, with an error in a change of 4.1% among films, against a bar of 3.5% and 19% for predicting no change", "least_change_taken_as_resolved": "7%"}, "dielectric constant κ": {"bar": "missed, with an error in a change of 37% (45% among films), against a bar of 15% and 90% for predicting no change", "least_change_taken_as_resolved": "45%"}, "Tauc gap": {"bar": "missed, with an error in a change of 23%, against a bar of 9% and 39% for predicting no change", "least_change_taken_as_resolved": "26%"}, "mean bond length": {"bar": "missed, with an error in a change of 2.7% among films, against a bar of 2% and 22% for predicting no change", "least_change_taken_as_resolved": "4%"}, "mean coordination number": {"bar": "missed, with an error in a change of 13% (15% among films), against a bar of 10% and 69% for predicting no change", "least_change_taken_as_resolved": "17%"}}}, "atoms_in_the_cell": {"Ca": 17, "N": 20, "O": 35, "Si": 24}, "density_g_per_cm3": 2.87, "youngs_modulus_gpa": 116.916, "mean_coordination": 4.951, "mean_bond_length_angstrom": 2.084, "formation_energy_ev_per_atom": -2.491, "bulk_modulus_gpa": 90.572, "shear_modulus_gpa": 45.498, "failures": [], "structure_from_the_learned_potential": {"cubic_cell_side_angstrom": 10.854, "positions_angstrom": {"Ca": [[2.151, 4.174, 3.815], [8.781, 1.47, 10.657], [0.8, 1.162, 1.287], [3.861, 4.772, 8.482], [6.331, 5.22, 4.969], [5.283, 8.987, 7.169], [1.515, 6.925, 0.607], [10.591, 0.366, 7.869], [4.448, 0.968, 9.945], [6.49, 0.045, 2.003], [9.327, 10.847, 4.416], [6.789, 6.529, 8.601], [10.118, 7.828, 5.939], [7.153, 2.299, 7.61], [4.969, 6.547, 0.968], [10.016, 4.786, 9.064], [5.508, 0.671, 5.261]], "N": [[8.968, 3.301, 4.471], [8.775, 6.148, 4.536], [3.47, 0.236, 1.157], [0.078, 4.352, 5.631], [1.329, 3.943, 8.172], [0.982, 7.738, 4.301], [10.797, 10.123, 2.665], [3.982, 7.172, 4.298], [6.215, 4.713, 0.543], [1.745, 10.318, 4.816], [0.947, 9.296, 7.337], [10.487, 5.422, 0.428], [4.065, 3.104, 1.669], [2.12, 1.772, 3.141], [2.767, 5.235, 6.088], [0.517, 6.467, 7.45], [2.408, 8.772, 2.529], [3.0, 7.993, 6.71], [5.168, 8.908, 2.242], [6.364, 2.14, 0.234]], "O": [[2.707, 1.964, 5.697], [4.887, 1.129, 3.253], [0.17, 1.569, 5.137], [8.257, 3.41, 9.564], [9.117, 9.954, 6.41], [8.596, 10.412, 1.175], [3.222, 5.242, 10.789], [2.009, 1.254, 8.162], [7.508, 1.053, 3.857], [1.469, 3.667, 1.28], [2.458, 6.018, 2.494], [8.588, 0.035, 8.829], [6.515, 2.937, 5.45], [3.495, 8.354, 0.37], [9.44, 2.322, 7.06], [6.026, 4.139, 8.74], [9.937, 2.733, 1.402], [5.67, 9.278, 4.943], [4.53, 1.966, 7.716], [2.795, 2.74, 10.12], [7.409, 8.523, 7.825], [0.239, 1.862, 9.828], [5.219, 6.345, 6.591], [10.029, 8.064, 0.864], [3.511, 10.605, 6.652], [4.821, 7.12, 9.384], [8.553, 6.539, 9.909], [4.217, 9.712, 9.104], [8.244, 6.461, 1.775], [6.515, 7.081, 3.611], [6.677, 0.088, 7.092], [10.753, 4.736, 3.015], [2.218, 7.696, 9.27], [8.673, 8.63, 3.162], [6.623, 3.435, 2.909]], "Si": [[2.249, 9.525, 6.273], [5.287, 8.246, 3.789], [1.225, 5.022, 6.83], [6.757, 3.691, 10.157], [1.135, 9.287, 3.541], [3.237, 1.314, 7.099], [3.739, 8.295, 9.622], [3.716, 6.628, 5.931], [10.717, 4.127, 1.463], [1.478, 2.562, 9.063], [9.798, 4.83, 4.341], [2.93, 3.807, 0.565], [1.724, 1.161, 4.62], [5.817, 3.322, 1.43], [9.549, 9.317, 1.855], [9.259, 6.587, 0.486], [3.619, 1.488, 2.355], [1.552, 7.76, 7.754], [7.421, 2.639, 4.119], [10.096, 2.838, 5.715], [7.953, 10.035, 7.588], [3.672, 9.458, 1.633], [8.133, 7.07, 3.273], [2.435, 7.302, 3.472]]}}, "structure_relaxed_by_dft": {"cubic_cell_side_angstrom": 10.831, "positions_angstrom": {"Ca": [[2.142, 4.16, 3.815], [8.768, 1.471, 10.619], [0.787, 1.159, 1.283], [3.86, 4.76, 8.463], [6.309, 5.206, 4.972], [5.28, 8.954, 7.158], [1.526, 6.909, 0.599], [10.568, 0.375, 7.831], [4.435, 0.97, 9.916], [6.47, 0.074, 1.977], [9.296, 10.823, 4.392], [6.781, 6.503, 8.591], [10.076, 7.823, 5.95], [7.107, 2.304, 7.602], [4.937, 6.534, 0.989], [9.997, 4.764, 9.027], [5.514, 0.65, 5.256]], "N": [[8.956, 3.281, 4.456], [8.766, 6.137, 4.526], [3.454, 0.246, 1.156], [0.084, 4.333, 5.617], [1.343, 3.932, 8.151], [0.969, 7.711, 4.287], [10.774, 10.106, 2.652], [3.978, 7.16, 4.281], [6.188, 4.716, 0.545], [1.75, 10.288, 4.803], [0.935, 9.276, 7.319], [10.48, 5.406, 0.414], [4.044, 3.112, 1.684], [2.092, 1.775, 3.136], [2.764, 5.225, 6.06], [0.511, 6.445, 7.435], [2.392, 8.743, 2.51], [2.993, 7.975, 6.703], [5.157, 8.906, 2.24], [6.346, 2.14, 0.239]], "O": [[2.696, 1.964, 5.686], [4.861, 1.133, 3.264], [0.164, 1.536, 5.166], [8.241, 3.412, 9.552], [9.092, 9.951, 6.386], [8.567, 10.394, 1.161], [3.203, 5.245, 10.766], [2.019, 1.241, 8.152], [7.478, 1.046, 3.846], [1.46, 3.634, 1.265], [2.462, 5.984, 2.488], [8.595, 0.016, 8.821], [6.501, 2.931, 5.45], [3.494, 8.338, 0.371], [9.401, 2.335, 7.064], [6.014, 4.138, 8.72], [9.901, 2.72, 1.409], [5.686, 9.247, 4.944], [4.534, 1.981, 7.698], [2.812, 2.742, 10.092], [7.41, 8.488, 7.795], [0.248, 1.861, 9.812], [5.215, 6.343, 6.578], [10.013, 8.05, 0.849], [3.522, 10.586, 6.631], [4.808, 7.102, 9.353], [8.55, 6.525, 9.873], [4.217, 9.702, 9.088], [8.245, 6.428, 1.766], [6.5, 7.052, 3.59], [6.654, 0.084, 7.11], [10.738, 4.728, 3.0], [2.205, 7.687, 9.258], [8.648, 8.611, 3.143], [6.597, 3.443, 2.915]], "Si": [[2.247, 9.507, 6.266], [5.285, 8.23, 3.777], [1.228, 5.008, 6.81], [6.738, 3.69, 10.146], [1.127, 9.26, 3.53], [3.243, 1.316, 7.081], [3.731, 8.281, 9.6], [3.712, 6.619, 5.913], [10.693, 4.113, 1.454], [1.491, 2.558, 9.045], [9.785, 4.812, 4.328], [2.926, 3.805, 0.569], [1.713, 1.152, 4.614], [5.795, 3.325, 1.433], [9.527, 9.301, 1.84], [9.253, 6.57, 0.476], [3.597, 1.494, 2.358], [1.538, 7.744, 7.741], [7.405, 2.637, 4.112], [10.069, 2.828, 5.711], [7.942, 10.008, 7.58], [3.66, 9.445, 1.631], [8.118, 7.047, 3.26], [2.426, 7.277, 3.462]]}}, "run_times": ["melt and quench on the learned potential PET-MAD-S 1.6 (with VASP's single points, to correct its pressure), 6 runs (96 to 103 atoms): 3,739 to 9,101 s each on 4 vCPUs (AMD EPYC, Intel Xeon).", "r²SCAN+rVV10 relaxation in VASP, 6 runs (96 to 103 atoms): 338 to 842 s each on 16 vCPUs (AMD EPYC, Intel Xeon).", "r²SCAN response to a field in VASP, 4 runs (96 to 103 atoms): 751 to 1,898 s each on 16 vCPUs (AMD EPYC, Intel Xeon).", "r²SCAN+rVV10 force constants in VASP, 4 runs (96 to 103 atoms): 456 to 1,428 s each on 16 vCPUs (AMD EPYC, Intel Xeon).", "r²SCAN+rVV10 elastic constants in VASP, 6 runs (96 to 103 atoms): 591 to 1,304 s each on 16 vCPUs (AMD EPYC, Intel Xeon).", "HSE06 levels in VASP, 4 runs (96 to 103 atoms): 130 to 201 s each on 16 vCPUs (AMD EPYC, Intel Xeon).", "r²SCAN optical spectrum in VASP, 4 runs (96 to 103 atoms): 513 to 869 s each on 16 vCPUs (AMD EPYC)."]}